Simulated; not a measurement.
{"formula": "(NH4)2C2O4·H2O", "space_group": "P2_12_12", "property": "band gap under pressure", "method": {"name": "r²SCAN+rVV10, from cells of slightly less and more volume with the shape and atoms relaxed, at 0 K", "program": "dft", "known_error": "In our tests of r²SCAN on nine mostly stiff crystals without moments, the gap's dE/d ln V was on average 1.0 eV from the measured one and its dE/dP 7 meV per GPa, though a soft crystal's error per GPa can be many times that."}, "notes": ["Its molecules, chains or layers are only weakly bound to one another, so the modulus, and any slope per GPa, is rough.", "The remaining notes are on the crystal's structure and ground state.", "In a crystal of molecules, the gap in r²SCAN+rVV10 was typically 35 to 45% narrower than by G₀W₀ in our tests."], "values": {"gap_slope_with_pressure_meV_per_GPa": -38.3, "gap_slope_with_log_volume_eV": 1.05, "least_direct_gap_slope_with_log_volume_eV": 1.05, "hydrostatic_bulk_modulus_GPa": 27.3}, "structure": {"cell": {"a": 7.959, "b": 10.313, "c": 3.614}, "sites": [["C", "4c", 0.0939, 0.478, 0.4308], ["H", "4c", 0.0161, 0.7348, 0.761], ["H", "4c", 0.0597, 0.8561, 0.0718], ["H", "4c", 0.0982, 0.02, 0.4806], ["H", "4c", 0.1458, 0.706, 0.1128], ["H", "4c", 0.2066, 0.8064, 0.7661], ["O", "2a", 0, 0, 0.3245], ["O", "4c", 0.1233, 0.3608, 0.5013], ["O", "4c", 0.2028, 0.5623, 0.3571], ["N", "4c", 0.1064, 0.7769, 0.9291]], "relaxed_in": "r²SCAN+rVV10", "starting_structure": "a measured one from the Crystallography Open Database"}, "ground_state": {"method": "r²SCAN+rVV10", "program": "dft", "energy_above_hull_meV_per_atom": 25, "band_gap_eV": 3.76, "magnetic_order": "none"}, "notes_on_the_results": {"notes": ["With 2% less and more volume (steps of 0.02 in ln V), and the shape and atoms relaxed, the pressure changes by +0.57 and −0.52 GPa, which is a bulk modulus of 27.3 GPa. Each 1% of volume changes a by 0.19%, b by −0.01% and c by 0.83%.", "The r²SCAN+rVV10 gap changes by −21 meV when squeezed and by +21 meV when stretched, so dE/d ln V is 1.05 eV and dE/dP is −38.3 meV per GPa.", "The gap stays direct, so the least direct gap has nearly the same slope.", "The remaining notes are on the crystal's structure and ground state.", "Its volume ends 6% smaller than in the measured structure from which it began. The calculation leaves out thermal and zero-point expansion."]}, "run_times": {"this_property": ["r²SCAN+rVV10 relaxation in a fixed cell, 6 runs (38 atoms, 120 k-points): from 16 s (1 step) to 30 s (5 steps) on 16 vCPUs, summing to 2.3 min.", "r²SCAN+rVV10 single point with band energies, 3 runs (38 atoms): from 8 s (40 k-points, bands at 38 k-points) to 13 s (36 k-points, bands at 58 k-points) on 16 vCPUs (AMD EPYC), summing to 31 s.", "Together these used 45 vCPU-minutes."]}}